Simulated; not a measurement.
{"formula": "AlTaO4", "space_group": "Cmmm", "property": "band gap under pressure", "method": {"name": "r²SCAN, from cells of slightly less and more volume with the shape and atoms relaxed, at 0 K", "program": "dft", "known_error": "In our tests of r²SCAN on nine mostly stiff crystals without moments, the gap's dE/d ln V was on average 1.0 eV from the measured one and its dE/dP 7 meV per GPa, though a soft crystal's error per GPa can be many times that."}, "notes": ["The slopes leave out spin–orbit coupling, which can change them.", "The remaining notes are on the crystal's structure and ground state.", "The gap in r²SCAN is typically 20 to 30% too narrow, by our tests."], "caution": "Some of these results are doubtful; see the notes after them.", "values": {"gap_slope_with_pressure_meV_per_GPa": -1.2, "gap_slope_with_log_volume_eV": 0.27, "least_direct_gap_slope_with_log_volume_eV": 0.27, "hydrostatic_bulk_modulus_GPa": 231}, "structure": {"cell": {"a": 6.38, "b": 6.497, "c": 2.987}, "sites": [["Al", "2a", 0, 0, 0], ["Ta", "2c", 0.5, 0, 0.5], ["O", "4h", 0.1917, 0, 0.5], ["O", "4i", 0, 0.2987, 0]], "relaxed_in": "r²SCAN", "starting_structure": "a calculated one from the Alexandria database"}, "ground_state": {"method": "r²SCAN", "program": "dft", "energy_above_hull_meV_per_atom": 57, "band_gap_eV": 2.41, "band_gap_with_spin_orbit_eV": 2.41, "magnetic_order": "none"}, "notes_on_the_results": {"notes": ["With 2% less and more volume (steps of 0.02 in ln V), and the shape and atoms relaxed, the pressure changes by +4.88 and −4.36 GPa, which is a bulk modulus of 231 GPa. Each 1% of volume changes a by 0.30%, b by 0.52% and c by 0.18%.", "The r²SCAN gap changes by −2 meV when squeezed and by +9 meV when stretched, so dE/d ln V is 0.27 eV and dE/dP is −1.2 meV per GPa. The two sides differ, so that slope is rough.", "The gap stays direct, so the least direct gap has nearly the same slope.", "A slope of under 1 eV in the volume is within the method's error, so even its sign is unsure.", "The remaining notes are on the crystal's structure and ground state.", "The crystal lies 57 meV per atom above another structure of this formula, a measured one (COD 9004254) in space group Pbcn."]}, "run_times": {"this_property": ["r²SCAN relaxation in a fixed cell, 6 runs (6 atoms, 576 k-points): from 9 s (1 step) to 17 s (3 steps) on 4 vCPUs (Intel Xeon), summing to 85 s.", "r²SCAN single point with band energies, 3 runs (6 atoms, 144 k-points, bands at 85 k-points): 8 s each on 4 vCPUs (Intel Xeon), summing to 24 s.", "Together these used 7.3 vCPU-minutes."]}}